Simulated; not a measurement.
{"formula": "ScRuSbO6", "space_group": "P4_2nm", "property": "phonon spectrum", "method": {"name": "harmonic phonons by finite displacements in r²SCAN", "program": "The DFT code for the forces and phonopy 4.13 for the interpolation, with our own scripts for the force constants and sums", "known_error": "In our tests of r²SCAN on magnetic insulators, mostly with a U, the highest optical frequency at Γ, without any longitudinal shift, was typically 1% from the measured one and at worst 35% (17 crystals), and the entropy, which lacks the spins' part, up to 22% too low (4)."}, "notes": ["The force constants are from frozen waves at 6 distinct wavevectors, on a superlattice that is at least 9 Å across.", "The LO–TO splitting is from Born charges and ε∞ found by perturbation theory with PBEsol+U, on the crystal as relaxed in PBEsol+U, with a U of 3.5 eV on Ru, so the longitudinal modes and the highest frequency are less sure than the rest.", "On a superlattice under 10 Å across the displacements may be off by 5% or more, since it has few of the long waves on which they rest.", "The sums over the modes are given whether or not the crystal survives to each temperature, and leave out anharmonicity, thermal expansion and the spins' part.", "An instability between the calculated wavevectors could be missed, as could a weak one to a uniform strain.", "The Debye temperature is that of a Debye spectrum with the same mean frequency, and can lie far from the usual one, which rests on the sound waves.", "The dispersion's lines are in the reciprocal axes of the conventional cell, and run from Γ up to the wave that doubles the primitive cell. A point with * is interpolated, which is least sure for the lowest branches, and can make a real mode imaginary. At ζ = 0 the longitudinal modes have their shift for that direction. On a superlattice under 10 Å across, a low mode with * can be off by half or more, as one was in our test of HfVGe.", "The values leave out spin–orbit coupling.", "The remaining notes are on the crystal's structure and ground state.", "The magnetic orders were compared without spin–orbit coupling, which is strong on Ru, and can change which is lowest.", "r²SCAN can choose the wrong magnetic order, or give one to a crystal that really has none."], "caution": "The crystal's structure or ground state is in some doubt; see the notes after the results.", "values": {"has_imaginary_modes": false, "highest_frequency_cm-1": 769, "optical_frequencies_at_gamma_cm-1": [117, 117, 121, 158, 158, 169, 202, 232, 232, 244, 244, 245, 261, 281, 281, 296, 296, 299, 303, 303, 313, 320, 322, 337, 337, 363, 386, 442, 442, 445, 483, 483, 495, 495, 504, 516, 521, 521, 571, 579, 608, 608, 610, 617, 640, 640, 649, 703, 706, 747, 769], "frequencies_at_zone_boundary_cm-1": {"Z": [69, 69, 75, 75, 143, 143, 154, 154, 178, 178, 223, 223, 238, 238, 244, 244, 267, 267, 289, 289, 302, 302, 318, 318, 333, 333, 348, 348, 378, 378, 446, 446, 473, 473, 499, 499, 511, 511, 521, 521, 573, 573, 608, 608, 611, 611, 639, 639, 652, 652, 707, 707, 759, 759], "M": [94, 94, 114, 114, 133, 133, 163, 163, 201, 201, 220, 220, 245, 245, 266, 266, 268, 268, 287, 287, 295, 295, 315, 315, 328, 328, 343, 343, 388, 388, 437, 437, 480, 480, 491, 491, 495, 495, 505, 505, 528, 528, 532, 532, 612, 612, 639, 639, 681, 681, 732, 732, 758, 758], "A": [103, 103, 110, 110, 149, 149, 166, 186, 211, 211, 226, 237, 237, 237, 242, 247, 263, 273, 273, 273, 278, 278, 280, 290, 344, 353, 370, 370, 394, 394, 440, 440, 473, 479, 479, 487, 491, 500, 515, 516, 516, 527, 527, 536, 612, 612, 638, 638, 675, 695, 724, 737, 755, 759], "R": [122, 122, 148, 148, 159, 159, 182, 182, 197, 197, 208, 208, 229, 229, 248, 248, 268, 268, 272, 272, 286, 286, 294, 294, 348, 348, 353, 353, 377, 377, 459, 459, 470, 470, 497, 497, 516, 516, 527, 527, 543, 543, 583, 583, 624, 624, 643, 643, 677, 677, 731, 731, 751, 751], "X": [124, 124, 153, 153, 157, 157, 162, 162, 193, 193, 209, 209, 234, 234, 245, 245, 254, 254, 289, 289, 294, 294, 320, 320, 333, 333, 351, 351, 373, 373, 460, 460, 464, 464, 498, 498, 514, 514, 526, 526, 548, 548, 583, 583, 625, 625, 647, 647, 673, 673, 717, 717, 767, 767]}, "dispersion_cm-1": {"(ζ, 0, 0)": {"ζ = 0": [0, 0, 0, 117, 117, 121, 158, 160, 169, 202, 232, 241, 244, 245, 261, 262, 281, 289, 296, 296, 299, 303, 313, 320, 320, 322, 337, 363, 363, 386, 442, 445, 458, 483, 489, 495, 504, 516, 516, 521, 548, 571, 579, 609, 610, 616, 617, 640, 649, 703, 706, 747, 758, 769], "ζ = 1/4*": [71, 99, 114, 123, 134, 148, 149, 168, 176, 200, 224, 228, 228, 244, 248, 264, 270, 276, 277, 298, 306, 311, 313, 314, 324, 335, 336, 358, 364, 384, 450, 453, 462, 480, 491, 492, 507, 519, 522, 522, 551, 559, 576, 584, 616, 624, 625, 654, 670, 694, 697, 740, 762, 768], "ζ = 1/2": [124, 124, 153, 153, 157, 157, 162, 162, 193, 193, 209, 209, 234, 234, 245, 245, 254, 254, 289, 289, 294, 294, 320, 320, 333, 333, 351, 351, 373, 373, 460, 460, 464, 464, 498, 498, 514, 514, 526, 526, 548, 548, 583, 583, 625, 625, 647, 647, 673, 673, 717, 717, 767, 767]}, "(ζ, ζ, 0)": {"ζ = 0": [0, 0, 0, 117, 117, 121, 158, 160, 169, 202, 232, 241, 244, 245, 261, 262, 281, 289, 296, 296, 299, 303, 313, 320, 320, 322, 337, 363, 363, 386, 442, 445, 458, 483, 489, 495, 504, 516, 516, 521, 548, 571, 579, 609, 610, 616, 617, 640, 649, 703, 706, 747, 758, 769], "ζ = 1/4*": [74, 94, 112, 142, 148, 157, 165, 169, 182, 203, 206, 220, 233, 240, 246, 261, 273, 274, 282, 291, 294, 305, 312, 321, 324, 335, 348, 352, 364, 389, 449, 458, 461, 481, 490, 493, 501, 502, 523, 525, 530, 547, 564, 581, 612, 620, 638, 657, 661, 689, 705, 744, 764, 767], "ζ = 1/2": [94, 94, 114, 114, 133, 133, 163, 163, 201, 201, 220, 220, 245, 245, 266, 266, 268, 268, 287, 287, 295, 295, 315, 315, 328, 328, 343, 343, 388, 388, 437, 437, 480, 480, 491, 491, 495, 495, 505, 505, 528, 528, 532, 532, 612, 612, 639, 639, 681, 681, 732, 732, 758, 758]}, "(0, 0, ζ)": {"ζ = 0": [0, 0, 0, 117, 117, 121, 158, 158, 169, 202, 232, 232, 244, 244, 245, 261, 281, 281, 296, 296, 299, 303, 303, 313, 322, 331, 337, 337, 363, 386, 442, 442, 483, 483, 495, 495, 504, 515, 521, 521, 569, 579, 609, 609, 610, 615, 640, 640, 649, 661, 706, 706, 747, 769], "ζ = 1/4*": [37, 37, 74, 102, 102, 130, 169, 169, 177, 183, 229, 229, 229, 244, 244, 263, 272, 272, 281, 302, 302, 309, 309, 312, 326, 335, 335, 348, 368, 384, 444, 444, 478, 478, 498, 498, 506, 514, 521, 521, 570, 577, 608, 608, 610, 614, 639, 639, 649, 658, 707, 707, 751, 766], "ζ = 1/2": [69, 69, 75, 75, 143, 143, 154, 154, 178, 178, 223, 223, 238, 238, 244, 244, 267, 267, 289, 289, 302, 302, 318, 318, 333, 333, 348, 348, 378, 378, 446, 446, 473, 473, 499, 499, 511, 511, 521, 521, 573, 573, 608, 608, 611, 611, 639, 639, 652, 652, 707, 707, 759, 759]}}, "density_of_states": {"bin_width_cm-1": 40, "percent_of_modes": [0, 1, 4, 6, 7, 7, 10, 10, 6, 5, 0, 7, 9, 7, 3, 6, 3, 3, 4, 2]}, "mean_frequency_cm-1": 394, "mean_frequency_by_element_cm-1": {"Sc": 280, "Ru": 259, "Sb": 230, "O": 463}, "debye_temperature_of_the_mean_frequency_K": 756, "widest_gap_cm-1": 44, "branch_groups": [{"branches": 30, "range_cm-1": [0, 393], "kinetic_energy_percent": {"O": 45, "Sb": 19, "Sc": 18, "Ru": 18}}, {"branches": 24, "range_cm-1": [437, 769], "kinetic_energy_percent": {"O": 94}}], "zero_point_energy_meV_per_atom": 73.3, "vibrational_free_energy_meV_per_atom": {"50 K": 73, "100 K": 72, "200 K": 66, "298 K": 52, "600 K": -23, "1000 K": -178}, "vibrational_entropy_J_per_K_mol_atoms": {"50 K": 0.6, "100 K": 3.0, "200 K": 9.8, "298 K": 16.3, "600 K": 30.9, "1000 K": 43.0}, "isochoric_heat_capacity_J_per_K_mol_atoms": {"50 K": 1.6, "100 K": 6.1, "200 K": 13.9, "298 K": 18.3, "600 K": 22.9, "1000 K": 24.1}, "isochoric_specific_heat_at_298_K_J_per_g_K": 0.452, "mean_on_site_force_constant_N_per_m": {"Sc": 245, "Ru": 503, "Sb": 504, "O": 232}, "rms_displacement_along_one_axis_at_298_K_Å": {"Sc": 0.064, "Ru": 0.05, "Sb": 0.052, "O": 0.073}, "rms_displacement_along_one_axis_at_0_K_Å": {"Sc": 0.04, "Ru": 0.029, "Sb": 0.028, "O": 0.053}, "rms_displacement_by_axis_at_298_K_Å": {"Sc": {"c": 0.059, "perpendicular to c": 0.066}, "Ru": {"c": 0.047, "perpendicular to c": 0.051}, "Sb": {"c": 0.049, "perpendicular to c": 0.053}, "O": {"c": 0.064, "perpendicular to c": 0.077}}}, "structure": {"cell": {"a": 4.679, "c": 9.415}, "sites": [["Sc", "2a", 0, 0, 0], ["Ru", "2a", 0, 0, 0.3304], ["Sb", "2a", 0, 0, 0.664], ["O", "4c", 0.1866, 0.1866, 0.4956], ["O", "4c", 0.2004, 0.2004, 0.1661], ["O", "4c", 0.2017, 0.2017, 0.8235]], "relaxed_in": "r²SCAN", "starting_structure": "a calculated one from the Alexandria database"}, "ground_state": {"method": "r²SCAN", "program": "dft", "energy_above_hull_meV_per_atom": 39, "magnetic_order": "antiferromagnetic"}, "notes_on_the_results": {"notes": ["The optical frequencies at Γ are without the shift of the longitudinal modes, which takes none above the highest.", "The zone's boundary is listed only where a wave doubles the cell. The softest mode there has 36% of its kinetic energy on Sb, 25% on Ru, 22% on O and 17% on Sc, and moves the atoms mostly perpendicular to c. Sc moves furthest.", "The forces are those of its calculated antiferromagnetic order at 0 K.", "The remaining notes are on the crystal's structure and ground state.", "Without a U, the gap in r²SCAN of a compound with moments on an open d shell can be several times too narrow."]}, "run_times": {"this_property": ["r²SCAN single point, 71 runs (spin-polarised): from 80 s (36 atoms, 256 k-points) to 10 min (72 atoms, 128 k-points) on 16 vCPUs, summing to 6.9 h.", "r²SCAN single point, 4 runs (72 atoms, 128 k-points, spin-polarised): 3.9 to 4.6 min each on 32 vCPUs (AMD EPYC), summing to 17 min.", "PBEsol+U single point, 2 runs (36 atoms, 32 k-points, spin-polarised): 31 to 34 s each on 4 vCPUs (AMD EPYC).", "PBEsol+U single point (36 atoms, 100 k-points, spin-polarised): 20 s on 16 vCPUs (AMD EPYC).", "PBEsol+U search for the lowest filling of the orbitals (36 atoms, 9 k-points, spin-polarised, light settings): 1.9 min on 4 vCPUs (AMD EPYC).", "PBEsol+U relaxation (36 atoms, 32 k-points, spin-polarised, 8 steps): 18 s on 16 vCPUs (AMD EPYC).", "PBEsol+U single point with band energies, 2 runs (36 atoms, 100 k-points, spin-polarised): 39 s (bands at 37 k-points) and 42 s (bands at 41 k-points) on 16 vCPUs (AMD EPYC).", "PBEsol+U DFPT permittivity and Born charges with their ground state (36 atoms, 32 k-points, further k-points of its own for the field's response, spin-polarised): 83 s on 16 vCPUs (AMD EPYC).", "phonopy, phonon spectrum and thermal properties from given force constants (18 atoms): 3 s on 4 vCPUs (AMD EPYC).", "phonopy, phonon density of states from given force constants (18 atoms): 2 s on 4 vCPUs (AMD EPYC).", "phonopy, phonon dispersion from given force constants (18 atoms): 1 s on 4 vCPUs (AMD EPYC).", "Together these used 120 vCPU-hours."]}}